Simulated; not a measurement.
{"formula": "Al4SnSe7", "space_group": "Pmn2_1", "property": "band gap", "method": {"name": "HSE06, without phonons or spin–orbit coupling, but for the values that name the coupling", "program": "dft", "known_error": "In our tests on 150 semiconductors to which it gave 1 to 4 eV, HSE06 missed the measured gap by 0.3 eV on average, and was up to about 1 eV too narrow in ionic ones."}, "notes": ["HSE06's band edges were sought on its k-mesh, at points where the ground state's bands lie at or near their edges, and where its own levels pointed to a narrower gap. So a place that symmetry doesn't fix is usually taken from those bands, and is only rough.", "The change that spin–orbit coupling makes to the gap is from HSE06 made self-consistent with it.", "In our tests on 16 gaps under 4 eV, HSE06 with the coupling was 0.2 eV narrower than measured on average, and it can be 1 eV narrower in an ionic crystal.", "Coordinates of k are in the reciprocal axes of the conventional cell.", "The remaining notes are on the crystal's structure and ground state.", "The crystal lies 19 meV per atom above another structure of this formula, one built by analogy with a form of Ga₄SnSe₇, in space group Pc."], "values": {"band_gap_eV": 3.07, "gap_type": "indirect", "valence_top_at": "zone-boundary point k = (0, 0.5, 0)", "conduction_bottom_at": "zone-boundary point k = (0, 0.5, 0.5)", "least_direct_gap_eV": 3.14, "least_direct_gap_at": "near k = (0, 0, 0.33)", "band_gap_with_spin_orbit_eV": 3.0, "least_direct_gap_with_spin_orbit_eV": 3.09}, "structure": {"cell": {"a": 15.427, "b": 6.623, "c": 6.251}, "sites": [["Al", "4b", 0.1236, 0.1591, 0], ["Al", "4b", 0.2464, 0.6798, 0.0075], ["Sn", "2a", 0, 0.4758, 0.5405], ["Se", "2a", 0, 0.3591, 0.1001], ["Se", "4b", 0.1187, 0.1688, 0.6123], ["Se", "4b", 0.1191, 0.8287, 0.1267], ["Se", "4b", 0.2452, 0.6709, 0.6176]], "relaxed_in": "r²SCAN+rVV10", "starting_structure": "a calculated one from the Alexandria database"}, "ground_state": {"method": "r²SCAN+rVV10", "program": "dft", "energy_above_hull_meV_per_atom": 19, "band_gap_eV": 2.58, "band_gap_with_spin_orbit_eV": 2.51, "magnetic_order": "none"}, "run_times": {"this_property": ["HSE06 single point with band energies (24 atoms, 18 k-points, bands at 7 k-points): 58 s on 32 vCPUs (Intel Xeon).", "HSE06 single point with band energies (24 atoms, 8 k-points, bands at 2 k-points): 61 s on 16 vCPUs (Intel Xeon).", "HSE06+SOC single point with band energies (24 atoms, 8 k-points, bands at 2 k-points): 6.2 min on 32 vCPUs (Intel Xeon).", "Together these used 4.1 vCPU-hours."]}}